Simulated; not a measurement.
{"formula": "ScPdGa3", "space_group": "Pm-3m", "property": "plasma frequency and Fermi velocity", "method": {"name": "r²SCAN", "program": "The DFT code and BoltzTraP2 26.3.1", "known_error": "In our tests on 28 metals, its plasma frequencies missed the measured ones by 13% in the median and were mostly too high, most of all in the magnets Fe and FeSn, at 1.7 and 2.6 times the measured."}, "notes": ["BoltzTraP2 interpolated the bands from 570 irreducible k-points. The sums over the Fermi surface are at 300 K, without spin–orbit coupling. The plasma frequency is Drude's, unscreened. All electrons are taken to have one mean free path λ, which isn't calculated. Correlations that make electrons heavier are left out."], "values": {"plasma_frequency_eV": 4.41, "rms_fermi_velocity_1e5_m_per_s": 6.04, "resistivity_times_mean_free_path_1e-16_ohm_m2": 16.2}, "structure": {"cell": {"a": 6.286}, "sites": [["Sc", "3c", 0, 0.5, 0.5], ["Pd", "3d", 0.5, 0, 0], ["Ga", "1b", 0.5, 0.5, 0.5], ["Ga", "8g", 0.2193, 0.2193, 0.2193]], "relaxed_in": "r²SCAN", "starting_structure": "a calculated one, made by putting other elements into a structure from the Materials Project or the Crystallography Open Database and relaxing it with the learned potential PET-OMat"}, "ground_state": {"method": "r²SCAN", "program": "dft", "energy_above_hull_meV_per_atom": 27, "magnetic_order": "none"}, "notes_on_the_results": {"notes": ["On their own k-mesh, these sums have 0.34 states per eV and atom at the Fermi level."]}, "run_times": {"this_property": ["r²SCAN single point with band energies (15 atoms, 256 k-points, bands at 28 k-points): 23 s on 4 vCPUs (AMD EPYC).", "r²SCAN single point with band energies, 8 runs (15 atoms, 256 k-points): from 9 s (bands at 44 k-points) to 35 s (bands at 320 k-points) on 16 vCPUs (AMD EPYC), summing to 3.3 min.", "BoltzTraP2, band interpolation and Boltzmann transport, 5 runs (15 atoms): from 4 s (5 bands, 28 irreducible k-points) to 8 s (6 bands, 570 irreducible k-points) on 4 vCPUs (AMD EPYC), summing to 26 s.", "Together these used 56 vCPU-minutes."]}}